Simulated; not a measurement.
{"material": "amorphous In₀.₈Ti₀.₂O₁.₆ on GaN", "family": "amorphous insulators on GaN and silicon carbide", "design": {"channel": "GaN", "host": "In", "guest": "Ti", "share": 0.2, "nitrogen": 0}, "what": "one periodic stack of amorphous In₀.₈Ti₀.₂O₁.₆ and GaN(0001), with two interfaces", "formula": "Ga120In36Ti9H18N120O81", "method": "Quenched from the melt with the learned potential PET-MAD, and partly relaxed in r²SCAN with the channel's inner planes held. The barriers use this stack's line-up, HSE06 edges for the channel, and dielectric-dependent PBE0 edges for the vibrating glass. The channel is two mirrored halves, whose backs are capped with hydrogen and face each other across a gap.", "check_against_measurements": {"summary": "Barriers for holes were compared with 18 photoemission values from three groups, mostly of simple oxides on GaN. A change of insulator within one group's values was 0.63 eV off, against 1.03 eV for predicting no change, but among the metal oxides alone it was hardly better than predicting no change. Barriers for electrons failed the same check (1.6 eV off, no better than no change), and oxynitrides, the interface's own dipole and the other properties are unchecked.", "properties": {"barrier for holes": {"bar": "missed, with an error in a change of 0.63 eV, where 0.5 was allowed and predicting no change gives 1.03", "least_change_taken_as_resolved": "0.65 eV"}}, "failed": {"barrier for electrons": "an error in a change of 1.63 eV, against a bar of 0.50 and 1.60 for predicting no change"}}, "known_limit": "Against 12 measured cases on GaN and SiC, ten of this method's conduction edges were within about 0.8 eV, as often high as low. MgO's was about 3 eV too low, and that of an oxide of Al and Ti 1.5 eV too high. So a change in the barrier for electrons between insulators was no better than predicting none.", "caveats": ["By our own rule, a cell is partly crystallised if its cations' strongest Bragg peak is over half a perfect crystal's. Glassy ones have 0.15 to 0.4 of it, and some lie between.", "The hybrid's gaps of these glasses can miss those of real films by about 2 eV either way. Silica's is 9.9 eV against a measured 8.9 (Afanas'ev and Stesmans, 2000), and MgO's barriers on GaN are 2.3 eV for holes and 0.1 for electrons, against a measured 1.2 and 2.8 (Supardan and colleagues, 2019)."], "quench_ps": 13.8, "partly_crystallised": false, "strongest_bragg_peak_of_the_cations": 0.478, "barriers_ev": {"electrons": -1.185, "holes": 1.2}, "r2scan_gap_at_one_k_point_ev": 1.659, "largest_force_left_ev_angstrom": 0.101, "structure_from_learned_potential": {"lattice_angstrom": [[9.567, 5.524, 0.0], [-9.567, 5.524, 0.0], [0.0, 0.0, 47.011]], "sites_fractional": [["Ga", 0.0029, 0.5006, 0.5977], ["Ga", 0.1677, 0.8338, 0.5981], ["Ga", 0.0023, 0.9962, 0.5953], ["Ga", 0.173, 0.3371, 0.5957], ["Ga", 0.3347, 0.665, 0.5963], ["Ga", 0.3324, 0.1664, 0.5983], ["Ga", 0.5025, 0.4992, 0.5984], ["Ga", 0.6689, 0.8317, 0.5961], ["Ga", 0.5026, 0.0018, 0.5968], ["Ga", 0.669, 0.3327, 0.5969], ["Ga", 0.8357, 0.6661, 0.5974], ["Ga", 0.8328, 0.1658, 0.5962], ["N", 0.1692, 0.6677, 0.5836], ["N", 0.3339, 0.9995, 0.5839], ["N", 0.1664, 0.1665, 0.5827], ["N", 0.3391, 0.5018, 0.5829], ["N", 0.5009, 0.8329, 0.5832], ["N", 0.5022, 0.3333, 0.5838], ["N", 0.6685, 0.6638, 0.5833], ["N", 0.8356, 0.9995, 0.583], ["N", 0.6685, 0.1676, 0.5827], ["N", 0.8354, 0.4995, 0.5836], ["N", 0.0013, 0.8304, 0.5828], ["N", 0.0022, 0.3339, 0.5834], ["Ga", 0.1668, 0.667, 0.5421], ["Ga", 0.3331, 1.0, 0.5423], ["Ga", 0.1671, 0.1667, 0.5416], ["Ga", 0.3347, 0.5004, 0.5416], ["Ga", 0.5, 0.8334, 0.5418], ["Ga", 0.5001, 0.3334, 0.5423], ["Ga", 0.6667, 0.6656, 0.542], ["Ga", 0.8337, 1.0, 0.5416], ["Ga", 0.6667, 0.1669, 0.5415], ["Ga", 0.8336, 0.4999, 0.5421], ["Ga", 0.0002, 0.8325, 0.5416], ["Ga", 0.0003, 0.3337, 0.5419], ["N", 0.0, 0.5, 0.528], ["N", 0.1667, 0.8333, 0.528], ["N", 0.0, 0.0, 0.528], ["N", 0.1667, 0.3333, 0.528], ["N", 0.3333, 0.6667, 0.528], ["N", 0.3333, 0.1667, 0.528], ["N", 0.5, 0.5, 0.528], ["N", 0.6667, 0.8333, 0.528], ["N", 0.5, 0.0, 0.528], ["N", 0.6667, 0.3333, 0.528], ["N", 0.8333, 0.6667, 0.528], ["N", 0.8333, 0.1667, 0.528], ["Ga", 0.0, 0.5, 0.4863], ["Ga", 0.1667, 0.8333, 0.4863], ["Ga", 0.0, 0.0, 0.4863], ["Ga", 0.1667, 0.3333, 0.4863], ["Ga", 0.3333, 0.6667, 0.4863], ["Ga", 0.3333, 0.1667, 0.4863], ["Ga", 0.5, 0.5, 0.4863], ["Ga", 0.6667, 0.8333, 0.4863], ["Ga", 0.5, 0.0, 0.4863], ["Ga", 0.6667, 0.3333, 0.4863], ["Ga", 0.8333, 0.6667, 0.4863], ["Ga", 0.8333, 0.1667, 0.4863], ["N", 0.1667, 0.6667, 0.4727], ["N", 0.3333, 1.0, 0.4727], ["N", 0.1667, 0.1667, 0.4727], ["N", 0.3333, 0.5, 0.4727], ["N", 0.5, 0.8333, 0.4727], ["N", 0.5, 0.3333, 0.4727], ["N", 0.6667, 0.6667, 0.4727], ["N", 0.8333, 1.0, 0.4727], ["N", 0.6667, 0.1667, 0.4727], ["N", 0.8333, 0.5, 0.4727], ["N", 0.0, 0.8333, 0.4727], ["N", 1.0, 0.3333, 0.4727], ["Ga", 0.1667, 0.6667, 0.4311], ["Ga", 0.3333, 1.0, 0.4311], ["Ga", 0.1667, 0.1667, 0.4311], ["Ga", 0.3333, 0.5, 0.4311], ["Ga", 0.5, 0.8333, 0.4311], ["Ga", 0.5, 0.3333, 0.4311], ["Ga", 0.6667, 0.6667, 0.4311], ["Ga", 0.8333, 1.0, 0.4311], ["Ga", 0.6667, 0.1667, 0.4311], ["Ga", 0.8333, 0.5, 0.4311], ["Ga", 0.0, 0.8333, 0.4311], ["Ga", 1.0, 0.3333, 0.4311], ["N", 0.0, 0.5, 0.4175], ["N", 0.1667, 0.8333, 0.4175], ["N", 0.0, 0.0, 0.4175], ["N", 0.1667, 0.3333, 0.4175], ["N", 0.3333, 0.6667, 0.4175], ["N", 0.3333, 0.1667, 0.4175], ["N", 0.5, 0.5, 0.4175], ["N", 0.6667, 0.8333, 0.4175], ["N", 0.5, 0.0, 0.4175], ["N", 0.6667, 0.3333, 0.4175], ["N", 0.8333, 0.6667, 0.4175], ["N", 0.8333, 0.1667, 0.4175], ["Ga", 0.0, 0.5, 0.3758], ["Ga", 0.1667, 0.8333, 0.3758], ["Ga", 0.0, 0.0, 0.3758], ["Ga", 0.1667, 0.3333, 0.3758], ["Ga", 0.3333, 0.6667, 0.3758], ["Ga", 0.3333, 0.1667, 0.3758], ["Ga", 0.5, 0.5, 0.3758], ["Ga", 0.6667, 0.8333, 0.3758], ["Ga", 0.5, 0.0, 0.3758], ["Ga", 0.6667, 0.3333, 0.3758], ["Ga", 0.8333, 0.6667, 0.3758], ["Ga", 0.8333, 0.1667, 0.3758], ["N", 0.1667, 0.6667, 0.3622], ["N", 0.3333, 1.0, 0.3622], ["N", 0.1667, 0.1667, 0.3622], ["N", 0.3333, 0.5, 0.3622], ["N", 0.5, 0.8333, 0.3622], ["N", 0.5, 0.3333, 0.3622], ["N", 0.6667, 0.6667, 0.3622], ["N", 0.8333, 1.0, 0.3622], ["N", 0.6667, 0.1667, 0.3622], ["N", 0.8333, 0.5, 0.3622], ["N", 0.0, 0.8333, 0.3622], ["N", 1.0, 0.3333, 0.3622], ["H", 0.3333, 1.0, 0.3405], ["H", 0.1667, 0.1667, 0.3405], ["H", 0.3333, 0.5, 0.3405], ["H", 0.5, 0.8333, 0.3405], ["H", 0.6667, 0.6667, 0.3405], ["H", 0.6667, 0.1667, 0.3405], ["H", 0.8333, 0.5, 0.3405], ["H", 0.0, 0.8333, 0.3405], ["H", 1.0, 0.3333, 0.3405], ["Ga", 0.9967, 0.4958, 0.0001], ["Ga", 0.1615, 0.8284, 0.9997], ["Ga", 0.9982, 0.9977, 0.0002], ["Ga", 0.1651, 0.3304, 0.0005], ["Ga", 0.3326, 0.6649, 0.0001], ["Ga", 0.33, 0.1627, 0.9982], ["Ga", 0.498, 0.4974, 0.9993], ["Ga", 0.6627, 0.8271, 0.0], ["Ga", 0.4961, 0.9957, 0.9995], ["Ga", 0.6625, 0.3297, 0.0001], ["Ga", 0.8283, 0.663, 0.0003], ["Ga", 0.8296, 0.1628, 0.0017], ["N", 0.1631, 0.6624, 0.0132], ["N", 0.329, 0.9966, 0.0131], ["N", 0.1654, 0.164, 0.0135], ["N", 0.3321, 0.4978, 0.0136], ["N", 0.4983, 0.8306, 0.0137], ["N", 0.4957, 0.3291, 0.0128], ["N", 0.6632, 0.6628, 0.0144], ["N", 0.8299, 0.9955, 0.0136], ["N", 0.6617, 0.1624, 0.014], ["N", 0.8313, 0.4975, 0.0135], ["N", 0.9961, 0.8299, 0.0137], ["N", 0.998, 0.3305, 0.0141], ["Ga", 0.1664, 0.6663, 0.0549], ["Ga", 0.3329, 1.0, 0.0546], ["Ga", 0.167, 0.1663, 0.0549], ["Ga", 0.3338, 0.5, 0.055], ["Ga", 0.5001, 0.8332, 0.055], ["Ga", 0.4991, 0.3327, 0.0546], ["Ga", 0.6662, 0.6662, 0.0553], ["Ga", 0.8329, 0.999, 0.0551], ["Ga", 0.6656, 0.1659, 0.0552], ["Ga", 0.8332, 0.4999, 0.055], ["Ga", 0.9996, 0.8329, 0.055], ["Ga", 0.0002, 0.3333, 0.0554], ["N", 0.0, 0.5, 0.0689], ["N", 0.1667, 0.8333, 0.0689], ["N", 0.0, 0.0, 0.0689], ["N", 0.1667, 0.3333, 0.0689], ["N", 0.3333, 0.6667, 0.0689], ["N", 0.3333, 0.1667, 0.0689], ["N", 0.5, 0.5, 0.0689], ["N", 0.6667, 0.8333, 0.0689], ["N", 0.5, 0.0, 0.0689], ["N", 0.6667, 0.3333, 0.0689], ["N", 0.8333, 0.6667, 0.0689], ["N", 0.8333, 0.1667, 0.0689], ["Ga", 0.0, 0.5, 0.1105], ["Ga", 0.1667, 0.8333, 0.1105], ["Ga", 0.0, 0.0, 0.1105], ["Ga", 0.1667, 0.3333, 0.1105], ["Ga", 0.3333, 0.6667, 0.1105], ["Ga", 0.3333, 0.1667, 0.1105], ["Ga", 0.5, 0.5, 0.1105], ["Ga", 0.6667, 0.8333, 0.1105], ["Ga", 0.5, 0.0, 0.1105], ["Ga", 0.6667, 0.3333, 0.1105], ["Ga", 0.8333, 0.6667, 0.1105], ["Ga", 0.8333, 0.1667, 0.1105], ["N", 0.1667, 0.6667, 0.1241], ["N", 0.3333, 1.0, 0.1241], ["N", 0.1667, 0.1667, 0.1241], ["N", 0.3333, 0.5, 0.1241], ["N", 0.5, 0.8333, 0.1241], ["N", 0.5, 0.3333, 0.1241], ["N", 0.6667, 0.6667, 0.1241], ["N", 0.8333, 1.0, 0.1241], ["N", 0.6667, 0.1667, 0.1241], ["N", 0.8333, 0.5, 0.1241], ["N", 0.0, 0.8333, 0.1241], ["N", 1.0, 0.3333, 0.1241], ["Ga", 0.1667, 0.6667, 0.1657], ["Ga", 0.3333, 1.0, 0.1657], ["Ga", 0.1667, 0.1667, 0.1657], ["Ga", 0.3333, 0.5, 0.1657], ["Ga", 0.5, 0.8333, 0.1657], ["Ga", 0.5, 0.3333, 0.1657], ["Ga", 0.6667, 0.6667, 0.1657], ["Ga", 0.8333, 1.0, 0.1657], ["Ga", 0.6667, 0.1667, 0.1657], ["Ga", 0.8333, 0.5, 0.1657], ["Ga", 0.0, 0.8333, 0.1657], ["Ga", 1.0, 0.3333, 0.1657], ["N", 0.0, 0.5, 0.1794], ["N", 0.1667, 0.8333, 0.1794], ["N", 0.0, 0.0, 0.1794], ["N", 0.1667, 0.3333, 0.1794], ["N", 0.3333, 0.6667, 0.1794], ["N", 0.3333, 0.1667, 0.1794], ["N", 0.5, 0.5, 0.1794], ["N", 0.6667, 0.8333, 0.1794], ["N", 0.5, 0.0, 0.1794], ["N", 0.6667, 0.3333, 0.1794], ["N", 0.8333, 0.6667, 0.1794], ["N", 0.8333, 0.1667, 0.1794], ["Ga", 0.0, 0.5, 0.221], ["Ga", 0.1667, 0.8333, 0.221], ["Ga", 0.0, 0.0, 0.221], ["Ga", 0.1667, 0.3333, 0.221], ["Ga", 0.3333, 0.6667, 0.221], ["Ga", 0.3333, 0.1667, 0.221], ["Ga", 0.5, 0.5, 0.221], ["Ga", 0.6667, 0.8333, 0.221], ["Ga", 0.5, 0.0, 0.221], ["Ga", 0.6667, 0.3333, 0.221], ["Ga", 0.8333, 0.6667, 0.221], ["Ga", 0.8333, 0.1667, 0.221], ["N", 0.1667, 0.6667, 0.2346], ["N", 0.3333, 1.0, 0.2346], ["N", 0.1667, 0.1667, 0.2346], ["N", 0.3333, 0.5, 0.2346], ["N", 0.5, 0.8333, 0.2346], ["N", 0.5, 0.3333, 0.2346], ["N", 0.6667, 0.6667, 0.2346], ["N", 0.8333, 1.0, 0.2346], ["N", 0.6667, 0.1667, 0.2346], ["N", 0.8333, 0.5, 0.2346], ["N", 0.0, 0.8333, 0.2346], ["N", 1.0, 0.3333, 0.2346], ["H", 0.3333, 1.0, 0.2563], ["H", 0.1667, 0.1667, 0.2563], ["H", 0.3333, 0.5, 0.2563], ["H", 0.5, 0.8333, 0.2563], ["H", 0.6667, 0.6667, 0.2563], ["H", 0.6667, 0.1667, 0.2563], ["H", 0.8333, 0.5, 0.2563], ["H", 0.0, 0.8333, 0.2563], ["H", 1.0, 0.3333, 0.2563], ["In", 0.6843, 0.6795, 0.6622], ["O", 0.3086, 0.0105, 0.7909], ["O", 0.9225, 0.9224, 0.7911], ["O", 0.6745, 0.3283, 0.637], ["In", 0.1731, 0.6674, 0.6614], ["O", 0.5053, 0.6697, 0.684], ["O", 0.2218, 0.8327, 0.7392], ["O", 0.8264, 0.1661, 0.9622], ["O", 0.4231, 0.3133, 0.8112], ["O", 0.8247, 0.3375, 0.9072], ["Ti", 0.656, 0.6364, 0.9375], ["In", 0.2095, 0.1765, 0.7113], ["O", 0.8097, 0.096, 0.8005], ["O", 0.0254, 0.6747, 0.8915], ["In", 0.4541, 0.2203, 0.7716], ["O", 0.5263, 0.6721, 0.91], ["In", 0.8585, 0.9972, 0.7099], ["O", 0.6643, 0.4953, 0.6854], ["In", 0.326, 0.4861, 0.6651], ["O", 0.2046, 0.5539, 0.8981], ["O", 0.0064, 0.6821, 0.6826], ["O", 0.8708, 0.1923, 0.8563], ["O", 0.4937, 0.9528, 0.7392], ["In", 0.0296, 0.6803, 0.7255], ["O", 0.8976, 0.2067, 0.737], ["In", 0.8709, 0.9786, 0.8305], ["O", 0.6868, 0.8888, 0.8543], ["O", 0.1548, 0.9883, 0.912], ["O", 0.1893, 0.691, 0.7891], ["O", 0.3185, 0.1499, 0.9586], ["In", 0.1521, 0.53, 0.817], ["O", 0.1509, 0.4847, 0.6902], ["In", 0.3673, 0.9901, 0.7077], ["O", 0.6476, 0.2218, 0.7849], ["Ti", 0.5542, 0.4531, 0.721], ["In", 0.7659, 0.7351, 0.7698], ["O", 0.3506, 0.8139, 0.6861], ["O", 0.1677, 0.9893, 0.6868], ["O", 0.8945, 0.8216, 0.8541], ["In", 0.5363, 0.8, 0.7196], ["O", 0.3801, 0.6683, 0.7506], ["O", 0.7243, 0.9039, 0.7469], ["O", 0.5697, 0.6285, 0.7929], ["In", 0.1731, 0.495, 0.9396], ["O", 0.7647, 0.557, 0.7903], ["O", 0.6733, 0.9746, 0.6886], ["In", 0.3824, 0.9445, 0.8268], ["O", 0.6834, 0.328, 0.9614], ["O", 0.4706, 0.8818, 0.7947], ["O", 0.8351, 0.16, 0.6355], ["In", 0.0135, 0.1686, 0.6497], ["O", 0.0987, 0.1189, 0.8454], ["In", 0.4882, 0.3022, 0.6592], ["O", 0.4758, 0.9738, 0.9609], ["O", 0.7371, 0.4188, 0.8465], ["In", 0.8254, 0.0014, 0.9374], ["O", 0.6585, 0.817, 0.9603], ["In", 0.1248, 0.9534, 0.7666], ["Ti", 0.3292, 0.7966, 0.7668], ["In", 0.8172, 0.4242, 0.7699], ["O", 0.8208, 0.8265, 0.9162], ["O", 0.9452, 0.4045, 0.8028], ["O", 0.3185, 0.11, 0.7377], ["O", 0.9886, 0.1455, 0.9124], ["In", 0.7047, 0.7386, 0.878], ["O", 0.2372, 0.8931, 0.8584], ["In", 0.6764, 0.0482, 0.875], ["O", 0.5015, 0.496, 0.6385], ["O", 0.9627, 0.4765, 0.7362], ["O", 0.2021, 0.3972, 0.8447], ["O", 0.8395, 0.6685, 0.6371], ["In", 0.9869, 0.8229, 0.9373], ["O", 0.9974, 0.0016, 0.9608], ["In", 0.8231, 0.4994, 0.8855], ["O", 0.3307, 0.6559, 0.6364], ["Ti", 0.2077, 0.7249, 0.8818], ["O", 0.34, 0.8432, 0.9084], ["O", 0.8171, 0.6697, 0.961], ["O", 0.3195, 0.175, 0.636], ["Ti", 0.819, 0.3152, 0.9448], ["O", 0.2746, 0.4552, 0.7941], ["O", 0.8492, 0.3318, 0.6853], ["In", 0.7685, 0.2583, 0.8263], ["O", 0.6615, 0.8161, 0.6345], ["In", 0.4883, 0.8169, 0.935], ["O", 0.0061, 0.5139, 0.6365], ["O", 0.1719, 0.3337, 0.9614], ["In", 0.9594, 0.1206, 0.7702], ["O", 0.5195, 0.1656, 0.6862], ["O", 0.2573, 0.3267, 0.8994], ["O", 0.3976, 0.3831, 0.7502], ["In", 0.065, 0.2533, 0.8755], ["O", 0.0389, 0.0484, 0.7375], ["O", 0.6075, 0.6234, 0.7357], ["In", 0.8383, 0.4978, 0.6607], ["O", 0.0326, 0.1949, 0.6926], ["O", 0.5728, 0.0957, 0.8448], ["In", 0.3177, 0.9788, 0.9381], ["In", 0.6213, 0.4961, 0.8233], ["O", 0.5261, 0.5138, 0.9606], ["O", 0.524, 0.0068, 0.6354], ["In", 0.1748, 0.1821, 0.9341], ["In", 0.3704, 0.5212, 0.8803], ["O", 0.3298, 0.662, 0.9609], ["Ti", 0.0356, 0.8715, 0.6627], ["O", 0.2674, 0.6804, 0.8488], ["O", 0.9873, 0.4685, 0.9597], ["O", 0.6969, 0.5578, 0.9069], ["Ti", 0.2465, 0.2896, 0.8166], ["O", 0.1466, 0.8258, 0.6373], ["O", 0.1534, 0.1795, 0.7883], ["O", 0.5459, 0.564, 0.856], ["O", 0.6556, 0.9959, 0.9158], ["O", 0.3772, 0.355, 0.6927], ["In", 0.6458, 0.0309, 0.7711], ["In", 0.0927, 0.9478, 0.869], ["Ti", 0.4233, 0.5412, 0.769], ["O", 0.8706, 0.8454, 0.6835], ["O", 0.1453, 0.8195, 0.9604], ["O", 0.6291, 0.3728, 0.742], ["O", 0.0111, 0.9901, 0.6352], ["In", 0.6789, 0.1521, 0.6643], ["In", 0.5086, 0.8356, 0.6563], ["O", 0.1783, 0.348, 0.635], ["Ti", 0.9836, 0.3543, 0.7094], ["O", 0.9503, 0.7671, 0.7511]]}, "structure_after_r2scan": {"lattice_angstrom": [[9.567, 5.524, 0.0], [-9.567, 5.524, 0.0], [0.0, 0.0, 47.011]], "sites_fractional": [["Ga", 0.0018, 0.5023, 0.5978], ["Ga", 0.1661, 0.8358, 0.598], ["Ga", 0.0017, 0.9988, 0.5954], ["Ga", 0.1722, 0.3387, 0.5958], ["Ga", 0.3334, 0.6669, 0.5963], ["Ga", 0.3322, 0.1682, 0.5985], ["Ga", 0.5013, 0.5011, 0.5983], ["Ga", 0.6678, 0.8334, 0.5961], ["Ga", 0.5015, 0.0036, 0.5967], ["Ga", 0.6678, 0.3345, 0.597], ["Ga", 0.8347, 0.6682, 0.5974], ["Ga", 0.8313, 0.1676, 0.596], ["N", 0.1679, 0.6695, 0.5838], ["N", 0.3328, 0.001, 0.584], ["N", 0.1663, 0.1684, 0.583], ["N", 0.338, 0.5036, 0.5831], ["N", 0.5, 0.8346, 0.5833], ["N", 0.5015, 0.3354, 0.5839], ["N", 0.6676, 0.6658, 0.5835], ["N", 0.8347, 0.0013, 0.5832], ["N", 0.6673, 0.1695, 0.5827], ["N", 0.8346, 0.5014, 0.5838], ["N", 0.0002, 0.8327, 0.583], ["N", 0.0016, 0.3356, 0.5836], ["Ga", 0.1667, 0.6673, 0.5421], ["Ga", 0.333, 0.0002, 0.5423], ["Ga", 0.1671, 0.167, 0.5417], ["Ga", 0.3346, 0.5007, 0.5416], ["Ga", 0.4999, 0.8336, 0.5418], ["Ga", 0.5001, 0.3336, 0.5423], ["Ga", 0.6667, 0.6659, 0.542], ["Ga", 0.8336, 0.0002, 0.5416], ["Ga", 0.6666, 0.1672, 0.5414], ["Ga", 0.8335, 0.5002, 0.5421], ["Ga", 0.0, 0.8328, 0.5416], ["Ga", 0.0003, 0.334, 0.5419], ["N", 0.0, 0.5, 0.528], ["N", 0.1667, 0.8333, 0.528], ["N", 0.0, 0.0, 0.528], ["N", 0.1667, 0.3333, 0.528], ["N", 0.3333, 0.6667, 0.528], ["N", 0.3333, 0.1667, 0.528], ["N", 0.5, 0.5, 0.528], ["N", 0.6667, 0.8333, 0.528], ["N", 0.5, 0.0, 0.528], ["N", 0.6667, 0.3333, 0.528], ["N", 0.8333, 0.6667, 0.528], ["N", 0.8333, 0.1667, 0.528], ["Ga", 0.0, 0.5, 0.4863], ["Ga", 0.1667, 0.8333, 0.4863], ["Ga", 0.0, 0.0, 0.4863], ["Ga", 0.1667, 0.3333, 0.4863], ["Ga", 0.3333, 0.6667, 0.4863], ["Ga", 0.3333, 0.1667, 0.4863], ["Ga", 0.5, 0.5, 0.4863], ["Ga", 0.6667, 0.8333, 0.4863], ["Ga", 0.5, 0.0, 0.4863], ["Ga", 0.6667, 0.3333, 0.4863], ["Ga", 0.8333, 0.6667, 0.4863], ["Ga", 0.8333, 0.1667, 0.4863], ["N", 0.1667, 0.6667, 0.4727], ["N", 0.3333, 1.0, 0.4727], ["N", 0.1667, 0.1667, 0.4727], ["N", 0.3333, 0.5, 0.4727], ["N", 0.5, 0.8333, 0.4727], ["N", 0.5, 0.3333, 0.4727], ["N", 0.6667, 0.6667, 0.4727], ["N", 0.8333, 1.0, 0.4727], ["N", 0.6667, 0.1667, 0.4727], ["N", 0.8333, 0.5, 0.4727], ["N", 0.0, 0.8333, 0.4727], ["N", 1.0, 0.3333, 0.4727], ["Ga", 0.1667, 0.6667, 0.4311], ["Ga", 0.3333, 1.0, 0.4311], ["Ga", 0.1667, 0.1667, 0.4311], ["Ga", 0.3333, 0.5, 0.4311], ["Ga", 0.5, 0.8333, 0.4311], ["Ga", 0.5, 0.3333, 0.4311], ["Ga", 0.6667, 0.6667, 0.4311], ["Ga", 0.8333, 1.0, 0.4311], ["Ga", 0.6667, 0.1667, 0.4311], ["Ga", 0.8333, 0.5, 0.4311], ["Ga", 0.0, 0.8333, 0.4311], ["Ga", 1.0, 0.3333, 0.4311], ["N", 0.0, 0.5, 0.4175], ["N", 0.1667, 0.8333, 0.4175], ["N", 0.0, 0.0, 0.4175], ["N", 0.1667, 0.3333, 0.4175], ["N", 0.3333, 0.6667, 0.4175], ["N", 0.3333, 0.1667, 0.4175], ["N", 0.5, 0.5, 0.4175], ["N", 0.6667, 0.8333, 0.4175], ["N", 0.5, 0.0, 0.4175], ["N", 0.6667, 0.3333, 0.4175], ["N", 0.8333, 0.6667, 0.4175], ["N", 0.8333, 0.1667, 0.4175], ["Ga", 0.0, 0.5, 0.3758], ["Ga", 0.1667, 0.8333, 0.3758], ["Ga", 0.0, 0.0, 0.3758], ["Ga", 0.1667, 0.3333, 0.3758], ["Ga", 0.3333, 0.6667, 0.3758], ["Ga", 0.3333, 0.1667, 0.3758], ["Ga", 0.5, 0.5, 0.3758], ["Ga", 0.6667, 0.8333, 0.3758], ["Ga", 0.5, 0.0, 0.3758], ["Ga", 0.6667, 0.3333, 0.3758], ["Ga", 0.8333, 0.6667, 0.3758], ["Ga", 0.8333, 0.1667, 0.3758], ["N", 0.1667, 0.6667, 0.3622], ["N", 0.3333, 1.0, 0.3622], ["N", 0.1667, 0.1667, 0.3622], ["N", 0.3333, 0.5, 0.3622], ["N", 0.5, 0.8333, 0.3622], ["N", 0.5, 0.3333, 0.3622], ["N", 0.6667, 0.6667, 0.3622], ["N", 0.8333, 1.0, 0.3622], ["N", 0.6667, 0.1667, 0.3622], ["N", 0.8333, 0.5, 0.3622], ["N", 0.0, 0.8333, 0.3622], ["N", 1.0, 0.3333, 0.3622], ["H", 0.3333, 1.0, 0.3405], ["H", 0.1667, 0.1667, 0.3405], ["H", 0.3333, 0.5, 0.3405], ["H", 0.5, 0.8333, 0.3405], ["H", 0.6667, 0.6667, 0.3405], ["H", 0.6667, 0.1667, 0.3405], ["H", 0.8333, 0.5, 0.3405], ["H", 0.0, 0.8333, 0.3405], ["H", 1.0, 0.3333, 0.3405], ["Ga", 0.0004, 0.4987, 0.9998], ["Ga", 0.1634, 0.8313, 0.9995], ["Ga", 0.9999, 0.9994, 0.9998], ["Ga", 0.1653, 0.332, 0.0011], ["Ga", 0.3337, 0.6665, 0.9996], ["Ga", 0.332, 0.1669, 0.9988], ["Ga", 0.4998, 0.5, 0.9995], ["Ga", 0.6643, 0.8297, 0.9999], ["Ga", 0.4973, 0.9981, 0.9999], ["Ga", 0.6666, 0.3326, 0.9995], ["Ga", 0.8303, 0.6656, 0.9999], ["Ga", 0.8325, 0.1655, 0.0012], ["N", 0.1658, 0.6655, 0.013], ["N", 0.3305, 0.9994, 0.0131], ["N", 0.1663, 0.1656, 0.0137], ["N", 0.3336, 0.4998, 0.0135], ["N", 0.4994, 0.8323, 0.0135], ["N", 0.5, 0.3325, 0.0127], ["N", 0.6655, 0.6655, 0.0142], ["N", 0.8318, 0.998, 0.0133], ["N", 0.6646, 0.165, 0.0136], ["N", 0.8342, 0.5003, 0.013], ["N", 0.9977, 0.8319, 0.0134], ["N", 0.9987, 0.3328, 0.0143], ["Ga", 0.1666, 0.6666, 0.0548], ["Ga", 0.3328, 0.0001, 0.0547], ["Ga", 0.1669, 0.1664, 0.0551], ["Ga", 0.3339, 0.5004, 0.055], ["Ga", 0.5, 0.8332, 0.055], ["Ga", 0.4999, 0.3332, 0.0546], ["Ga", 0.6666, 0.6666, 0.0552], ["Ga", 0.8331, 0.9995, 0.055], ["Ga", 0.6661, 0.1664, 0.0551], ["Ga", 0.8336, 0.5003, 0.0548], ["Ga", 0.9997, 0.8331, 0.0549], ["Ga", 1.0, 0.3336, 0.0555], ["N", 0.0, 0.5, 0.0689], ["N", 0.1667, 0.8333, 0.0689], ["N", 0.0, 0.0, 0.0689], ["N", 0.1667, 0.3333, 0.0689], ["N", 0.3333, 0.6667, 0.0689], ["N", 0.3333, 0.1667, 0.0689], ["N", 0.5, 0.5, 0.0689], ["N", 0.6667, 0.8333, 0.0689], ["N", 0.5, 0.0, 0.0689], ["N", 0.6667, 0.3333, 0.0689], ["N", 0.8333, 0.6667, 0.0689], ["N", 0.8333, 0.1667, 0.0689], ["Ga", 0.0, 0.5, 0.1105], ["Ga", 0.1667, 0.8333, 0.1105], ["Ga", 0.0, 0.0, 0.1105], ["Ga", 0.1667, 0.3333, 0.1105], ["Ga", 0.3333, 0.6667, 0.1105], ["Ga", 0.3333, 0.1667, 0.1105], ["Ga", 0.5, 0.5, 0.1105], ["Ga", 0.6667, 0.8333, 0.1105], ["Ga", 0.5, 0.0, 0.1105], ["Ga", 0.6667, 0.3333, 0.1105], ["Ga", 0.8333, 0.6667, 0.1105], ["Ga", 0.8333, 0.1667, 0.1105], ["N", 0.1667, 0.6667, 0.1241], ["N", 0.3333, 1.0, 0.1241], ["N", 0.1667, 0.1667, 0.1241], ["N", 0.3333, 0.5, 0.1241], ["N", 0.5, 0.8333, 0.1241], ["N", 0.5, 0.3333, 0.1241], ["N", 0.6667, 0.6667, 0.1241], ["N", 0.8333, 1.0, 0.1241], ["N", 0.6667, 0.1667, 0.1241], ["N", 0.8333, 0.5, 0.1241], ["N", 0.0, 0.8333, 0.1241], ["N", 1.0, 0.3333, 0.1241], ["Ga", 0.1667, 0.6667, 0.1657], ["Ga", 0.3333, 1.0, 0.1657], ["Ga", 0.1667, 0.1667, 0.1657], ["Ga", 0.3333, 0.5, 0.1657], ["Ga", 0.5, 0.8333, 0.1657], ["Ga", 0.5, 0.3333, 0.1657], ["Ga", 0.6667, 0.6667, 0.1657], ["Ga", 0.8333, 1.0, 0.1657], ["Ga", 0.6667, 0.1667, 0.1657], ["Ga", 0.8333, 0.5, 0.1657], ["Ga", 0.0, 0.8333, 0.1657], ["Ga", 1.0, 0.3333, 0.1657], ["N", 0.0, 0.5, 0.1794], ["N", 0.1667, 0.8333, 0.1794], ["N", 0.0, 0.0, 0.1794], ["N", 0.1667, 0.3333, 0.1794], ["N", 0.3333, 0.6667, 0.1794], ["N", 0.3333, 0.1667, 0.1794], ["N", 0.5, 0.5, 0.1794], ["N", 0.6667, 0.8333, 0.1794], ["N", 0.5, 0.0, 0.1794], ["N", 0.6667, 0.3333, 0.1794], ["N", 0.8333, 0.6667, 0.1794], ["N", 0.8333, 0.1667, 0.1794], ["Ga", 0.0, 0.5, 0.221], ["Ga", 0.1667, 0.8333, 0.221], ["Ga", 0.0, 0.0, 0.221], ["Ga", 0.1667, 0.3333, 0.221], ["Ga", 0.3333, 0.6667, 0.221], ["Ga", 0.3333, 0.1667, 0.221], ["Ga", 0.5, 0.5, 0.221], ["Ga", 0.6667, 0.8333, 0.221], ["Ga", 0.5, 0.0, 0.221], ["Ga", 0.6667, 0.3333, 0.221], ["Ga", 0.8333, 0.6667, 0.221], ["Ga", 0.8333, 0.1667, 0.221], ["N", 0.1667, 0.6667, 0.2346], ["N", 0.3333, 1.0, 0.2346], ["N", 0.1667, 0.1667, 0.2346], ["N", 0.3333, 0.5, 0.2346], ["N", 0.5, 0.8333, 0.2346], ["N", 0.5, 0.3333, 0.2346], ["N", 0.6667, 0.6667, 0.2346], ["N", 0.8333, 1.0, 0.2346], ["N", 0.6667, 0.1667, 0.2346], ["N", 0.8333, 0.5, 0.2346], ["N", 0.0, 0.8333, 0.2346], ["N", 1.0, 0.3333, 0.2346], ["H", 0.3333, 1.0, 0.2563], ["H", 0.1667, 0.1667, 0.2563], ["H", 0.3333, 0.5, 0.2563], ["H", 0.5, 0.8333, 0.2563], ["H", 0.6667, 0.6667, 0.2563], ["H", 0.6667, 0.1667, 0.2563], ["H", 0.8333, 0.5, 0.2563], ["H", 0.0, 0.8333, 0.2563], ["H", 1.0, 0.3333, 0.2563], ["In", 0.6823, 0.6853, 0.6622], ["O", 0.301, 0.0265, 0.792], ["O", 0.9076, 0.9337, 0.7931], ["O", 0.6728, 0.3337, 0.6373], ["In", 0.1701, 0.6723, 0.6617], ["O", 0.5025, 0.6754, 0.6843], ["O", 0.2166, 0.8437, 0.7389], ["O", 0.8375, 0.1726, 0.9612], ["O", 0.4195, 0.33, 0.8113], ["O", 0.8549, 0.3553, 0.9061], ["Ti", 0.6574, 0.6416, 0.9381], ["In", 0.2056, 0.1832, 0.7111], ["O", 0.796, 0.1088, 0.7998], ["O", 0.0228, 0.7012, 0.8959], ["In", 0.4474, 0.2355, 0.7726], ["O", 0.5234, 0.6811, 0.9101], ["In", 0.8574, 0.0038, 0.7102], ["O", 0.6617, 0.5032, 0.6857], ["In", 0.3238, 0.4921, 0.6651], ["O", 0.2118, 0.5961, 0.8976], ["O", 0.0031, 0.688, 0.6828], ["O", 0.8547, 0.1749, 0.8555], ["O", 0.4876, 0.9582, 0.7382], ["In", 0.022, 0.6919, 0.7257], ["O", 0.8997, 0.2208, 0.7381], ["In", 0.8315, 0.9807, 0.8304], ["O", 0.6488, 0.8756, 0.8543], ["O", 0.1654, 0.005, 0.9131], ["O", 0.182, 0.7027, 0.7881], ["O", 0.3252, 0.1643, 0.9592], ["In", 0.148, 0.5501, 0.8179], ["O", 0.1477, 0.49, 0.6907], ["In", 0.3627, 0.9981, 0.7071], ["O", 0.641, 0.2367, 0.7852], ["Ti", 0.5542, 0.4679, 0.7215], ["In", 0.7614, 0.7458, 0.7711], ["O", 0.3467, 0.8206, 0.686], ["O", 0.1643, 0.9947, 0.6873], ["O", 0.8915, 0.8603, 0.8556], ["In", 0.5371, 0.8064, 0.7199], ["O", 0.3781, 0.6771, 0.7509], ["O", 0.7227, 0.9187, 0.7472], ["O", 0.5672, 0.6431, 0.7941], ["In", 0.1856, 0.496, 0.9372], ["O", 0.7609, 0.5684, 0.7922], ["O", 0.6726, 0.9814, 0.6887], ["In", 0.3633, 0.9429, 0.8269], ["O", 0.6967, 0.3351, 0.9606], ["O", 0.4622, 0.8962, 0.7937], ["O", 0.8325, 0.1666, 0.6355], ["In", 0.0093, 0.1745, 0.6501], ["O", 0.1422, 0.1696, 0.8495], ["In", 0.487, 0.3107, 0.6598], ["O", 0.4792, 0.9813, 0.9611], ["O", 0.7362, 0.4273, 0.8486], ["In", 0.8298, 0.0033, 0.9365], ["O", 0.6603, 0.8217, 0.9602], ["In", 0.126, 0.964, 0.7664], ["Ti", 0.3248, 0.8044, 0.7658], ["In", 0.8155, 0.4387, 0.7711], ["O", 0.8192, 0.8248, 0.9164], ["O", 0.9387, 0.4179, 0.8049], ["O", 0.3189, 0.1227, 0.7378], ["O", 0.9925, 0.1212, 0.9074], ["In", 0.6978, 0.7453, 0.8788], ["O", 0.2234, 0.9146, 0.8591], ["In", 0.6477, 0.0396, 0.8751], ["O", 0.4995, 0.5012, 0.6385], ["O", 0.9588, 0.4887, 0.7368], ["O", 0.1925, 0.4233, 0.8469], ["O", 0.8386, 0.6747, 0.6373], ["In", 0.9916, 0.8195, 0.9351], ["O", 0.9991, 0.0029, 0.9603], ["In", 0.8285, 0.5111, 0.8875], ["O", 0.3281, 0.6601, 0.6367], ["Ti", 0.2088, 0.7569, 0.8828], ["O", 0.3562, 0.8757, 0.9065], ["O", 0.8194, 0.6728, 0.9605], ["O", 0.3222, 0.1771, 0.6363], ["Ti", 0.8339, 0.3241, 0.9444], ["O", 0.2723, 0.4755, 0.7963], ["O", 0.8458, 0.338, 0.6858], ["In", 0.7591, 0.2639, 0.827], ["O", 0.6593, 0.8212, 0.6348], ["In", 0.4901, 0.8266, 0.9353], ["O", 0.0042, 0.5187, 0.6367], ["O", 0.1636, 0.331, 0.9622], ["In", 0.9524, 0.1271, 0.7712], ["O", 0.5184, 0.1734, 0.6865], ["O", 0.233, 0.3699, 0.9059], ["O", 0.399, 0.3988, 0.7514], ["In", 0.0524, 0.2694, 0.8764], ["O", 0.0382, 0.0577, 0.7388], ["O", 0.6118, 0.6405, 0.7357], ["In", 0.8364, 0.5035, 0.6608], ["O", 0.0282, 0.199, 0.6932], ["O", 0.5603, 0.1009, 0.8443], ["In", 0.3249, 0.9954, 0.9388], ["In", 0.6165, 0.5023, 0.8248], ["O", 0.5262, 0.5183, 0.9608], ["O", 0.5228, 0.0113, 0.6354], ["In", 0.1715, 0.1852, 0.9351], ["In", 0.3625, 0.5454, 0.8795], ["O", 0.3323, 0.6649, 0.9602], ["Ti", 0.0329, 0.8772, 0.6624], ["O", 0.2661, 0.7179, 0.8473], ["O", 0.9978, 0.4736, 0.9595], ["O", 0.691, 0.5598, 0.9066], ["Ti", 0.2417, 0.3038, 0.8194], ["O", 0.1428, 0.83, 0.6375], ["O", 0.1446, 0.1991, 0.791], ["O", 0.5367, 0.5684, 0.857], ["O", 0.6616, 0.0046, 0.9159], ["O", 0.3742, 0.3627, 0.6932], ["In", 0.6376, 0.0475, 0.7698], ["In", 0.0897, 0.9834, 0.8712], ["Ti", 0.4177, 0.5519, 0.7713], ["O", 0.869, 0.8508, 0.684], ["O", 0.1525, 0.8301, 0.9601], ["O", 0.6323, 0.3918, 0.7423], ["O", 0.0085, 0.9954, 0.6356], ["In", 0.6762, 0.1586, 0.6642], ["In", 0.5058, 0.8405, 0.6566], ["O", 0.1777, 0.3506, 0.6354], ["Ti", 0.9805, 0.3648, 0.7104], ["O", 0.9476, 0.7763, 0.7533]]}, "definitions": "The barrier for holes is the channel's valence edge less the insulator's, and that for electrons is the insulator's conduction edge less the channel's. By our own rule, the glass's valence edge passes over one filled level for every 20 anions, which in oxides usually puts it 0.2 to 0.7 eV under the highest, and with nitrogen can put it further. Its conduction edge passes over up to as many empty levels that are spread over fewer than ten atoms.", "run_times": ["r²SCAN and HSE06 on the channel's crystal (4 atoms): 11 s on 16 vCPUs (Intel Xeon).", "melt, quench and vibrations of the glass with PET-MAD, 6 runs (117 atoms): 2,919 to 3,316 s each on 4 vCPUs (AMD EPYC).", "r²SCAN relaxation of the glass in the DFT code, 6 runs (117 atoms): 172 to 987 s each on 16 vCPUs (AMD EPYC, Intel Xeon).", "levels of the glass in the DFT code, once with HSE06 and twice with dielectric-dependent PBE0, 6 runs (117 atoms): 412 to 1,124 s each on 16 vCPUs (AMD EPYC, Intel Xeon).", "melt and quench of the insulator on the channel with PET-MAD, 10 runs (294 atoms): 787 to 2,354 s each on 16 vCPUs (AMD EPYC, Intel Xeon).", "r²SCAN relaxation of the stack in the DFT code, 10 runs (384 atoms): 371 to 877 s each on 16 vCPUs (AMD EPYC, Intel Xeon)."]}